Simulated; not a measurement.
{"formula": "C16H10F4O2S2", "space_group": "C2/c", "property": "spin–orbit splittings at the band edges", "method": {"name": "r²SCAN with spin–orbit coupling", "program": "dft", "known_error": "In our tests on 11 semiconductors with no atom heavier than tellurium, r²SCAN's split-off energies were typically 5% under the measured ones (in Carrier and Wei, arXiv:cond-mat/0403409), while its gaps are usually too narrow, and its spin splittings have had only one test against measurement (Sakano et al., arXiv:1205.3005)."}, "notes": ["The bands, and so the gap, were made self-consistent with spin–orbit coupling, with no atom moved.", "The crystal has an inversion, which with time reversal keeps every level twofold, so no band's spins are split.", "The remaining notes are on the crystal's structure and ground state.", "In a crystal of molecules, the gap in r²SCAN+rVV10 was typically 35 to 45% narrower than by G₀W₀ in our tests."], "structure": {"cell": {"a": 20.753, "b": 7.914, "c": 9.672, "beta": 111.42}, "sites": [["C", "8f", 0.0328, 0.1192, 0.3028], ["C", "8f", 0.0354, 0.0703, 0.8154], ["C", "8f", 0.064, 0.4597, 0.172], ["C", "8f", 0.0875, 0.235, 0.3791], ["C", "8f", 0.1006, 0.388, 0.3222], ["C", "8f", 0.1393, 0.1941, 0.5176], ["C", "8f", 0.1899, 0.3157, 0.5672], ["C", "8f", 0.2506, 0.3103, 0.7012], ["H", "8f", 0.0083, 0.4702, 0.1457], ["H", "8f", 0.0708, 0.3751, 0.0891], ["H", "8f", 0.0838, 0.4161, 0.66], ["H", "8f", 0.1404, 0.0797, 0.58], ["H", "8f", 0.2472, 0.3007, 0.2276], ["O", "8f", 0.2033, 0.0837, 0.2649], ["S", "8f", 0.1747, 0.4803, 0.4412], ["F", "8f", 0.0327, 0.1359, 0.9437], ["F", "8f", 0.0882, 0.1509, 0.7922]], "relaxed_in": "r²SCAN+rVV10", "starting_structure": "a measured one from the Crystallography Open Database"}, "values": {"r²SCAN_gap_without_the_coupling_eV": 2.81, "r²SCAN_gap_with_the_coupling_eV": 2.81, "valence_top_at": "Γ", "conduction_bottom_at": "Γ", "valence_spin_splitting_meV": 0, "valence_spin_splitting_coefficient_α_eV_Å": 0, "conduction_spin_splitting_meV": 0, "conduction_spin_splitting_coefficient_α_eV_Å": 0}, "ground_state": {"method": "r²SCAN+rVV10", "program": "dft", "energy_above_hull_meV_per_atom": 312, "magnetic_order": "none"}, "notes_on_the_results": {"notes": ["Without the coupling, neither edge is a threefold level that lies clear of the other bands, so no split-off energy is given.", "The remaining notes are on the crystal's structure and ground state.", "Its volume ends 6% smaller than in the measured structure from which it began. The calculation leaves out thermal and zero-point expansion."]}, "run_times": {"this_property": ["r²SCAN single point, 2 runs (68 atoms): 13 s (15 k-points) and 28 s (60 k-points) on 16 vCPUs (Intel Xeon).", "r²SCAN single point with band energies, 2 runs (68 atoms, 15 k-points): 23 s (bands at 22 k-points) and 69 s (bands at 51 k-points) on 16 vCPUs (Intel Xeon).", "r²SCAN+SOC single point with band energies (68 atoms, 15 k-points, with a search for the band edges over many further k-points): 20 s on 16 vCPUs (AMD EPYC).", "Together these used 41 vCPU-minutes."]}}